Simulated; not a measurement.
{"formula": "MnPt5", "space_group": "C2/m", "property": "electric field gradients and quadrupole couplings", "method": {"name": "r²SCAN", "program": "our DFT code", "known_error": "In our tests on 74 crystals, none a known magnet or with a U, 83 quadrupole couplings lay typically 10% from the measured ones, but small ones can be far off, and in four salts with nearly degenerate d orbitals Fe's Mössbauer splittings were mostly 1.6 to 3 times too large."}, "notes": ["The gradients are for atoms at rest. Vzz is the tensor's principal value of largest size. A coupling is the size of eQVzz/h, for the isotope's tabulated quadrupole moment Q (Stone, IAEA, INDC(NDS)-0833, 2021). A site's number counts its element's sites in the structure's order. The gradients are calculated with harder PAW data than usual, which can change the gradients at elements other than Pt by about a tenth.", "Spin–orbit coupling is left out, which can move the gradients at and beside Pt. In our tests it moved some heavy elements' by next to nothing, and Bi's in Bi₂Se₃ by over half.", "The gradients are those of the magnetic state, whose order, uneven filling of the orbitals or slight distortion can give a site a gradient or an asymmetry that the structure's symmetry forbids. Where it makes a site's atoms differ, the largest is given. An NQR line leaves out the hyperfine field of that order, which would split it.", "The remaining notes are on the crystal's structure and ground state.", "r²SCAN can give a metal moments that are too large, or that the real one lacks, and can choose the wrong order."], "caution": "Some of these results are doubtful; see the notes after them.", "structure": {"cell": {"a": 12.165, "b": 2.778, "c": 5.522, "beta": 103.48}, "sites": [["Mn", "2a", 0, 0, 0], ["Pt", "2c", 0, 0, 0.5], ["Pt", "4i", 0.3336, 0, 0.1668], ["Pt", "4i", 0.3398, 0, 0.6731]], "relaxed_in": "r²SCAN", "starting_structure": "a calculated one from the Alexandria database"}, "values": {"sites": {"Mn": {"Vzz_1e21_V_per_m2": 2.63, "asymmetry": 0.88, "isotope": "55Mn", "quadrupole_coupling_size_MHz": 21.0, "highest_NQR_line_MHz": 5.67}}}, "ground_state": {"method": "r²SCAN", "program": "our DFT code", "energy_above_hull_meV_per_atom": 41, "magnetic_order": "antiferromagnetic"}, "notes_on_the_results": {"notes": ["At Pt1, a coarser mesh of k-points changes the gradient by 21%.", "At Pt2, a coarser mesh of k-points changes the gradient by 12%.", "At Pt3, a coarser mesh of k-points changes the gradient by 15%.", "By Löwdin's projections, Pt1's d orbitals hold 8.96 electrons, and dxy + dx²−y² − (dxz + dyz)/2 − dz² is −0.08, with z along the axis of Vzz; Pt2's d orbitals hold 8.99 electrons, and dxy + dx²−y² − (dxz + dyz)/2 − dz² is +0.05, with z along the axis of Vzz; Pt3's d orbitals hold 9.03 electrons, and dxy + dx²−y² − (dxz + dyz)/2 − dz² is −0.09, with z along the axis of Vzz. These counts move charge from anions to cations, so they compare only between sites with like neighbours, and to about 0.03 electron. A positive imbalance makes Vzz more positive, but uneven p orbitals, which aren't counted, often outweigh it.", "The gradient at Pt1, Pt2 and Pt3 is what is left of large parts that cancel. In our repeats of gradients over 0.3 × 10²¹ V/m² that passed our other checks, our DFT code's and VASP's sizes differed by over a quarter at 3 of 36 sites of Pd and 12 of 55 of Pt.", "At Mn, a coarser mesh of k-points may change the gradient by up to a quarter, or by 0.04 × 10²¹ V/m² where it is small.", "Where the asymmetry is near 1, Vzz's sign and axis say little.", "The remaining notes are on the crystal's structure and ground state.", "The crystal lies 41 meV per atom above another structure of this formula, one from Alexandria in space group Cmmm."]}, "run_times": {"this_property": ["Our DFT code, r²SCAN single point with electric field gradients (12 atoms, 1,188 k-points, spin-polarised, 800 eV cutoff): 2.0 min on 32 vCPUs (AMD EPYC).", "Our DFT code, r²SCAN single point with electric field gradients (12 atoms, 560 k-points, spin-polarised, 800 eV cutoff): 2.0 min on 16 vCPUs (AMD EPYC).", "Our DFT code, r²SCAN single point (12 atoms, 560 k-points, spin-polarised): 2.7 min on 16 vCPUs (AMD EPYC).", "Together these used 2.3 vCPU-hours."]}}